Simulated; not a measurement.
{"material": "amorphous SiO₂/largely crystalline HfO₂ with an oxide layer of 50% Ga and 50% Ti", "family": "dipole layers between amorphous silica and largely crystalline hafnia", "design": {"dopant": "Ga", "codopant": "Ti", "share": 50}, "added_cations_1e14_per_cm2": {"Ga": 3.63, "Ti": 3.63}, "method": "Learned potentials made this structure. NEP89 quenched the two films, and PET-MAD relaxed them, and then, with every mass set to 25 u, melted the middle of the stack at 5000 K, held it at 3200 K for 4.5 ps, cooled it to 1400 K in 9 ps and then to 100 K, and relaxed it. r²SCAN at 500 eV (PAW, Γ point, dipole correction) then relaxed it for up to 12 steps, towards 0.12 eV/Å. Atoms tagged 0 stayed where the potentials put them, and those tagged 2 moved as one body. The undoped stacks' and crystalline oxides' values were calculated beforehand in the DFT code, with the same PAW files. A threshold shift is the vacuum step of a blank, which is the same stack with a layer of HfO₂, less this stack's.", "check_against_measurements": "This method missed its check: for six elements, differences between mean shifts were 0.32 V off, where 0.25 was allowed and predicting no change gives 0.44. That supports a large change's direction, and not its size. The other quantities are unchecked. No measured shift was compared for Ga. Measured with Ti alone, in other stacks: about +0.25 V for 1 nm of its oxide (Maeng et al., Applied Physics Letters 96, 082905, 2010).", "limits": "There is no silicon channel, gate metal or fixed charge, and the layer was put at the interface by hand. The potentials have no explicit long-range electrostatics. PET-MAD's energies favour large dipoles more than r²SCAN's do, so it probably exaggerates differences between layers. The slab's free faces can set its gap. The melt's height is fixed by an assumed volume for each oxide, which the added thickness mostly repeats.", "note": "This is one small glass. Its step scatters from glass to glass by 0.6 to 1.2 V, depending on the layer, so only the mean of many is a prediction. A state's shares are as the DFT code divides it among the atoms, and another division would give other shares.", "zero_of_the_shifts": "The blank only adds HfO₂ to HfO₂, which should shift nothing, yet its vacuum step lies 0.26 ± 0.05 V from that of the stack with no layer, for an unknown cause. So the zero of these shifts is unsure by about that much, and those from the blank were mostly more negative than the measured ones.", "threshold_shift_of_all_cells_V": {"mean": 0.102, "standard_error": 0.063, "cells": 127, "mean_from_the_stack_with_no_layer": 0.364}, "r2SCAN": {"vacuum_step_hafnia_less_silica_eV": -2.702, "slab_gap_eV": 2.666, "highest_filled_state_shares": {"Si": 0.0, "O": 0.93, "Hf": 0.04, "Ti": 0.03, "Ga": 0.0}, "lowest_empty_state_shares": {"Si": 0.0, "O": 0.23, "Hf": 0.06, "Ti": 0.7, "Ga": 0.01}, "threshold_shift_V": 0.907, "largest_force_left_eV_per_angstrom": 0.075, "dopants": {"Ga": {"effective_coordination_number": 4.05, "oxygen_bond_angstrom": 1.864, "share_of_its_oxygens_on_Si": 0.5, "share_of_its_oxygens_on_Hf": 0.43}, "Ti": {"effective_coordination_number": 4.5, "oxygen_bond_angstrom": 1.861, "share_of_its_oxygens_on_Si": 0.24, "share_of_its_oxygens_on_Hf": 0.65}}, "Si_O_Si_bridges": 40, "oxygens_on_one_Si": 16, "O_O_bonds": 0}, "structure_from_the_learned_potentials": {"cell_angstrom": [10.5, 10.5, 29.0], "elements": "Si O O Si O O Si O O O O O O O O O O O Si Si O Si O O O O Si Si O O Si O O Si Si O Si O Si Si O O O O Si Si O O O O O O O Si Si O O O Si Si Si O O Si O O O Si O O O Si O O O O Hf O O O O Hf O O O O Hf O O O O O O Hf O Hf O O Hf O O O O Hf Hf Hf Hf Hf O Hf Hf Hf Hf O Hf Hf Hf O Hf O O O O Hf O Hf O O O O O O O O O O Hf O O Hf O Hf O O Ti Ti Ga O O O O O O Ti Ga Ti O Ga O Ga O O O O O O", "tags": "0010011010001101100100001001101110110010011110000110110111001001011101011112112111121122221212222122122211212111212211221112211122121222112221121111111111111111111111", "positions_angstrom": [[9.808, 4.388, 6.146], [6.827, 3.411, 7.94], [9.885, 4.032, 16.269], [0.954, 9.727, 6.594], [6.502, 7.398, 5.598], [4.968, 6.705, 9.941], [2.843, 4.428, 9.237], [2.878, 5.903, 8.502], [8.493, 7.627, 9.914], [0.759, 0.532, 5.608], [5.803, 4.938, 6.15], [9.678, 7.114, 7.602], [4.636, 5.543, 12.443], [4.466, 0.483, 11.496], [9.866, 4.404, 7.761], [3.09, 8.369, 9.328], [8.277, 1.95, 12.078], [4.779, 7.23, 7.435], [6.358, 0.833, 6.582], [8.248, 1.976, 10.454], [8.28, 4.0, 5.752], [10.03, 7.358, 6.039], [0.396, 3.266, 5.654], [7.738, 0.859, 7.481], [6.173, 4.55, 10.421], [0.888, 8.255, 5.913], [6.811, 3.658, 6.344], [1.188, 5.739, 11.171], [2.015, 9.932, 11.057], [4.859, 0.7, 7.298], [10.42, 4.021, 9.198], [3.9, 8.233, 11.85], [8.628, 3.878, 13.932], [3.263, 0.778, 7.732], [5.904, 3.431, 9.281], [2.538, 4.87, 10.815], [3.914, 7.117, 8.778], [10.159, 9.804, 7.616], [4.966, 2.343, 14.708], [6.037, 6.415, 6.793], [4.265, 3.652, 8.759], [0.41, 5.54, 12.598], [6.671, 2.16, 10.013], [1.49, 3.562, 8.935], [5.569, 5.847, 11.167], [0.844, 1.93, 6.459], [7.196, 6.24, 7.952], [6.655, 10.052, 5.601], [10.175, 5.834, 5.472], [2.272, 1.9, 11.74], [0.078, 5.388, 10.059], [2.39, 1.992, 7.022], [1.499, 7.331, 11.225], [3.006, 0.722, 10.888], [7.415, 8.677, 5.995], [9.35, 8.05, 12.725], [9.316, 3.137, 9.995], [3.15, 1.048, 9.312], [9.21, 0.554, 8.128], [8.287, 7.394, 8.37], [2.288, 1.968, 13.366], [6.299, 2.237, 5.737], [8.869, 8.301, 5.351], [2.628, 8.45, 10.907], [10.222, 1.77, 7.658], [1.784, 3.4, 13.852], [6.938, 9.494, 11.691], [7.85, 2.456, 13.555], [7.6, 8.695, 7.637], [8.9, 0.642, 9.727], [2.43, 9.941, 7.262], [1.632, 1.64, 19.134], [6.301, 5.792, 14.953], [5.33, 8.664, 13.897], [4.556, 10.374, 18.293], [6.276, 9.08, 23.638], [8.042, 5.083, 15.543], [6.124, 7.87, 19.505], [2.778, 9.083, 23.64], [8.351, 3.472, 19.068], [9.772, 5.801, 19.901], [9.902, 9.823, 18.053], [10.13, 9.835, 16.105], [4.523, 6.677, 21.635], [1.2, 0.494, 18.025], [2.598, 0.369, 19.971], [4.521, 2.68, 23.212], [9.774, 6.641, 23.597], [1.025, 9.402, 21.827], [2.775, 3.828, 23.649], [4.3, 3.622, 15.418], [6.272, 1.387, 23.583], [3.992, 7.82, 17.659], [2.775, 0.017, 22.106], [1.017, 1.432, 21.627], [6.277, 0.018, 22.11], [4.521, 1.427, 21.626], [9.252, 6.353, 14.749], [9.776, 0.022, 22.113], [9.776, 9.085, 23.644], [7.874, 0.599, 17.726], [4.526, 9.4, 21.821], [8.025, 1.431, 21.63], [4.526, 7.934, 23.216], [10.099, 4.302, 18.219], [8.004, 1.606, 19.591], [1.022, 2.68, 23.217], [0.32, 4.485, 14.45], [6.27, 3.828, 23.639], [1.264, 6.707, 19.553], [6.475, 9.44, 18.319], [7.923, 6.742, 19.483], [8.028, 7.934, 23.217], [8.028, 5.631, 17.73], [6.273, 5.268, 22.116], [2.774, 5.269, 22.122], [4.457, 8.635, 15.748], [6.023, 2.642, 19.066], [1.026, 7.936, 23.222], [9.773, 1.389, 23.587], [6.401, 0.294, 20.007], [1.188, 6.102, 14.929], [2.87, 5.485, 20.006], [9.775, 5.271, 22.123], [8.028, 6.68, 21.634], [4.449, 6.62, 19.337], [8.406, 8.499, 18.577], [9.535, 0.306, 19.859], [8.026, 4.154, 21.829], [8.029, 9.402, 21.824], [2.986, 2.504, 18.856], [2.775, 6.641, 23.593], [6.236, 2.731, 13.724], [2.771, 1.386, 23.577], [1.024, 4.155, 21.835], [6.278, 6.638, 23.587], [2.706, 9.361, 18.356], [0.773, 8.43, 18.494], [4.52, 4.151, 21.824], [8.023, 2.682, 23.216], [9.772, 3.831, 23.649], [4.508, 1.444, 19.532], [0.408, 2.693, 19.095], [1.021, 6.682, 21.639], [1.156, 9.981, 15.144], [7.974, 8.076, 11.598], [4.705, 5.268, 15.915], [8.288, 1.408, 14.714], [1.074, 5.546, 18.019], [5.513, 1.228, 15.785], [2.905, 8.008, 19.837], [3.776, 1.604, 13.901], [5.09, 5.269, 17.747], [6.628, 4.195, 18.262], [7.263, 1.524, 16.177], [0.157, 7.188, 13.735], [6.243, 8.901, 16.505], [5.276, 6.778, 13.613], [6.722, 6.728, 11.99], [5.194, 9.504, 12.191], [6.354, 5.396, 19.925], [1.272, 0.92, 14.09], [2.715, 9.632, 16.202], [4.013, 6.781, 15.139], [1.231, 8.638, 14.019], [7.083, 3.426, 16.624]]}, "structure_after_r2SCAN": {"cell_angstrom": [10.5, 10.5, 29.0], "elements": "Si O O Si O O Si O O O O O O O O O O O Si Si O Si O O O O Si Si O O Si O O Si Si O Si O Si Si O O O O Si Si O O O O O O O Si Si O O O Si Si Si O O Si O O O Si O O O Si O O O O Hf O O O O Hf O O O O Hf O O O O O O Hf O Hf O O Hf O O O O Hf Hf Hf Hf Hf O Hf Hf Hf Hf O Hf Hf Hf O Hf O O O O Hf O Hf O O O O O O O O O O Hf O O Hf O Hf O O Ti Ti Ga O O O O O O Ti Ga Ti O Ga O Ga O O O O O O", "tags": "0010011010001101100100001001101110110010011110000110110111001001011101011112112111121122221212222122122211212111212211221112211122121222112221121111111111111111111111", "positions_angstrom": [[9.808, 4.388, 6.146], [6.827, 3.411, 7.94], [10.26, 4.215, 16.286], [0.954, 9.727, 6.594], [6.502, 7.398, 5.598], [4.968, 6.7, 9.947], [2.865, 4.428, 9.226], [2.878, 5.903, 8.502], [8.525, 7.614, 9.911], [0.759, 0.532, 5.608], [5.803, 4.938, 6.15], [9.678, 7.114, 7.602], [4.737, 5.527, 12.481], [4.625, 0.413, 11.429], [9.866, 4.404, 7.761], [3.079, 8.339, 9.392], [8.415, 2.035, 12.085], [4.779, 7.23, 7.435], [6.358, 0.833, 6.582], [8.308, 2.03, 10.457], [8.28, 4.0, 5.752], [10.03, 7.358, 6.039], [0.396, 3.266, 5.654], [7.738, 0.859, 7.481], [6.202, 4.572, 10.398], [0.888, 8.255, 5.913], [6.811, 3.658, 6.344], [1.265, 5.727, 11.166], [2.129, 9.94, 11.159], [4.859, 0.7, 7.298], [10.453, 4.074, 9.191], [4.013, 8.224, 11.902], [8.947, 3.985, 13.963], [3.263, 0.778, 7.732], [5.923, 3.435, 9.284], [2.614, 4.873, 10.812], [3.914, 7.117, 8.778], [10.159, 9.804, 7.616], [5.31, 2.407, 14.814], [6.037, 6.415, 6.793], [4.265, 3.652, 8.759], [0.482, 5.438, 12.559], [6.719, 2.192, 10.045], [1.506, 3.568, 8.951], [5.608, 5.856, 11.163], [0.844, 1.93, 6.459], [7.196, 6.24, 7.952], [6.655, 10.052, 5.601], [10.175, 5.834, 5.472], [2.552, 1.925, 11.803], [0.166, 5.468, 10.018], [2.39, 1.992, 7.022], [1.598, 7.317, 11.409], [3.143, 0.702, 10.904], [7.415, 8.677, 5.995], [9.542, 8.029, 12.643], [9.358, 3.208, 10.008], [3.172, 1.022, 9.322], [9.21, 0.554, 8.128], [8.287, 7.394, 8.37], [2.666, 2.022, 13.42], [6.299, 2.237, 5.737], [8.869, 8.301, 5.351], [2.719, 8.45, 10.992], [10.222, 1.77, 7.658], [2.165, 3.452, 13.918], [7.099, 9.505, 11.721], [8.144, 2.578, 13.577], [7.6, 8.695, 7.637], [8.934, 0.685, 9.734], [2.43, 9.941, 7.262], [2.158, 1.88, 18.983], [6.608, 5.82, 14.956], [5.539, 8.628, 13.898], [4.987, 10.517, 18.337], [6.707, 9.349, 23.671], [8.409, 5.241, 15.546], [6.549, 8.079, 19.478], [3.209, 9.352, 23.672], [8.827, 3.66, 19.103], [10.207, 6.026, 19.935], [10.331, 10.04, 18.098], [10.494, 9.959, 16.162], [4.953, 6.946, 21.668], [1.662, 0.691, 17.965], [3.021, 0.663, 19.968], [4.952, 2.949, 23.244], [10.205, 6.91, 23.629], [1.455, 9.671, 21.859], [3.205, 4.097, 23.682], [4.619, 3.636, 15.583], [6.703, 1.656, 23.615], [4.314, 7.912, 17.708], [3.206, 0.286, 22.139], [1.448, 1.701, 21.659], [6.707, 0.287, 22.142], [4.951, 1.696, 21.659], [9.587, 6.516, 14.763], [10.206, 0.29, 22.145], [10.207, 9.354, 23.677], [8.304, 0.792, 17.752], [4.956, 9.669, 21.853], [8.456, 1.7, 21.663], [4.957, 8.203, 23.249], [10.534, 4.531, 18.214], [8.423, 1.808, 19.622], [1.453, 2.948, 23.249], [0.665, 4.53, 14.409], [6.7, 4.097, 23.672], [1.687, 6.938, 19.576], [6.914, 9.633, 18.281], [8.357, 6.961, 19.5], [8.458, 8.203, 23.25], [8.448, 5.829, 17.762], [6.704, 5.537, 22.148], [3.204, 5.538, 22.155], [4.786, 8.622, 15.777], [6.47, 2.868, 19.181], [1.456, 8.205, 23.254], [10.203, 1.658, 23.62], [6.831, 0.487, 20.032], [1.54, 6.182, 14.723], [3.286, 5.711, 20.037], [10.205, 5.54, 22.156], [8.459, 6.949, 21.667], [4.878, 6.823, 19.374], [8.842, 8.714, 18.613], [9.986, 0.565, 19.885], [8.456, 4.423, 21.862], [8.459, 9.672, 21.857], [3.54, 2.667, 18.656], [3.206, 6.91, 23.625], [6.553, 2.874, 13.842], [3.201, 1.655, 23.61], [1.454, 4.424, 21.867], [6.708, 6.907, 23.62], [3.131, 9.55, 18.37], [1.193, 8.666, 18.575], [4.951, 4.42, 21.857], [8.454, 2.951, 23.249], [10.203, 4.1, 23.681], [4.965, 1.617, 19.542], [0.969, 2.959, 19.027], [1.451, 6.951, 21.671], [1.499, 10.014, 15.166], [8.09, 8.06, 11.606], [5.071, 5.287, 16.006], [8.649, 1.529, 14.711], [1.468, 5.821, 18.01], [5.924, 1.32, 15.878], [3.341, 8.25, 19.893], [4.166, 1.668, 13.939], [5.53, 5.425, 17.811], [7.077, 4.394, 18.324], [7.673, 1.708, 16.201], [0.433, 7.25, 13.603], [6.57, 8.937, 16.548], [5.471, 6.725, 13.637], [6.791, 6.732, 11.964], [5.345, 9.465, 12.19], [6.798, 5.624, 19.972], [1.667, 0.98, 14.168], [3.082, 9.672, 16.206], [4.301, 6.76, 15.241], [1.451, 8.727, 13.98], [7.481, 3.581, 16.696]]}, "run_times": ["melt and quench of 2 cells with the learned potential PET-MAD, 64 runs (166 atoms): 3,446 to 5,649 s each on 4 vCPUs (AMD EPYC).", "r²SCAN relaxation, 128 runs (166 atoms): 92 to 744 s each on 16 vCPUs (AMD EPYC, Intel Xeon).", "HSE06 single point, 4 runs (166 atoms): 446 to 1,304 s each on 16 vCPUs (AMD EPYC, Intel Xeon)."]}